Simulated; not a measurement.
{"formula": "La2MgNi4Sb3", "space_group": "P-4m2", "property": "plasma frequency and Fermi velocity", "method": {"name": "r²SCAN", "program": "The DFT code and BoltzTraP2 26.3.1", "known_error": "In our tests on 28 metals, its plasma frequencies missed the measured ones by 13% in the median and were mostly too high, most of all in the magnets Fe and FeSn, at 1.7 and 2.6 times the measured."}, "notes": ["BoltzTraP2 interpolated the bands from 252 irreducible k-points. The sums over the Fermi surface are at 300 K, without spin–orbit coupling. The plasma frequency is Drude's, unscreened. All electrons are taken to have one mean free path λ, which isn't calculated. Correlations that make electrons heavier are left out."], "values": {"plasma_frequency_eV": 3.49, "rms_fermi_velocity_1e5_m_per_s": 4.12, "resistivity_times_mean_free_path_1e-16_ohm_m2": 17.8, "lowest_plasma_frequency_eV": 2.75, "highest_plasma_frequency_eV": 3.81, "resistivity_times_mean_free_path_along_best_axis_1e-16_ohm_m2": 14.7, "resistivity_times_mean_free_path_along_worst_axis_1e-16_ohm_m2": 30.5}, "structure": {"cell": {"a": 4.38, "c": 10.326}, "sites": [["La", "2g", 0, 0.5, 0.2628], ["Mg", "1a", 0, 0, 0], ["Ni", "1c", 0.5, 0.5, 0.5], ["Ni", "1d", 0, 0, 0.5], ["Ni", "2g", 0, 0.5, 0.8691], ["Sb", "1b", 0.5, 0.5, 0], ["Sb", "2g", 0, 0.5, 0.6273]], "relaxed_in": "r²SCAN", "starting_structure": "a calculated one from the Alexandria database"}, "ground_state": {"method": "r²SCAN", "program": "dft", "energy_above_hull_meV_per_atom": 45, "magnetic_order": "none"}, "notes_on_the_results": {"notes": ["The plasma frequency is 3.81 eV in the ab plane and 2.75 along c, with a root mean square of 3.49. On their own k-mesh, these sums have 0.54 states per eV and atom at the Fermi level.", "The resistivity times λ is 14.7 × 10⁻¹⁶ Ω m² in the ab plane and 30.5 along c, with a harmonic mean of 17.8."]}, "run_times": {"this_property": ["r²SCAN single point with band energies (10 atoms, 256 k-points, bands at 50 k-points): 32 s on 4 vCPUs (AMD EPYC).", "r²SCAN single point with band energies, 4 runs (10 atoms, 256 k-points): from 10 s (bands at 115 k-points) to 38 s (bands at 320 k-points) on 16 vCPUs (AMD EPYC), summing to 1.8 min.", "BoltzTraP2, band interpolation and Boltzmann transport, 3 runs (10 atoms, 6 bands): from 3 s (50 irreducible k-points) to 5 s (252 irreducible k-points) on 4 vCPUs (AMD EPYC), summing to 12 s.", "Together these used 31 vCPU-minutes."]}}